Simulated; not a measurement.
{"formula": "BaNbO2N", "space_group": "P4mm", "property": "refractive index and optical absorption", "method": {"name": "r²SCAN by independent particles, moved to HSE06's gap, without excitons, local fields, phonons or spin–orbit coupling", "program": "dft", "known_error": "In our tests on 54 crystals with direct gaps over 1.2 eV, it missed the refractive index measured below the gap by 3% on average, while Abbe numbers were about a quarter too high, and absorption near the edge was often only half the measured."}, "notes": ["The onsets share the error of HSE06's gap. In our tests on 25 oxides of early transition metals to which it gave 2 to 4 eV, HSE06 missed the measured gap, mostly an edge of absorption, by 0.4 eV on average, and was usually too wide.", "The remaining notes are on the crystal's structure and ground state.", "The gap in r²SCAN is typically 20 to 30% too narrow, by our tests."], "structure": {"cell": {"a": 4.051, "c": 4.468}, "sites": [["Ba", "1a", 0, 0, 0], ["Nb", "1b", 0.5, 0.5, 0.4876], ["O", "2c", 0.5, 0, 0.5597], ["N", "1b", 0.5, 0.5, 0.0855]], "relaxed_in": "r²SCAN", "starting_structure": "a calculated one from the Open Quantum Materials Database"}, "values": {"refractive_index_at_long_wavelengths": 2.28, "electronic_permittivity": 5.19, "refractive_index_at_589_nm": 2.35, "refractive_index_at_589_nm_by_polarisation": {"across c": 2.27, "along c": 2.52}, "birefringence_at_long_wavelengths": 0.233, "birefringence_at_589_nm": 0.254, "abbe_number": 23, "onset_of_direct_absorption_at_1_per_μm_eV": 3.61, "onset_above_band_gap_eV": 0.87, "onset_of_direct_absorption_at_10_per_μm_eV": 4.54, "direct_absorption_at_589_nm_per_μm": 0, "efficiency_of_an_ideal_solar_cell_0.5_μm_thick_by_direct_absorption_percent": 0.6}, "ground_state": {"method": "r²SCAN", "program": "dft", "energy_above_hull_meV_per_atom": 25, "magnetic_order": "none"}, "notes_on_the_results": {"notes": ["Every transition is moved up by 0.96 eV, which makes the least direct gap 3.07 eV, as in HSE06. The band gap in HSE06 is 2.74 eV, and without phonons nothing is absorbed between the two.", "The transition across r²SCAN's least direct gap, at Γ, is forbidden or nearly so: its Kane energy 2|p|²/m is under 0.01 eV. The first transition at that point whose mean Kane energy is 1 eV or more lies 1.29 eV higher.", "Direct absorption that is under 1 per μm, but can still matter in a thick piece, begins at the least direct gap of 3.07 eV.", "Some polarisation reaches 1 per μm at 3.60 eV, and at 4.10 eV all of them do, a spread of 0.50 eV. By axis, it is first reached at 3.60 eV across c and 4.10 eV along c.", "Up to 10 eV, the mean ε₂, smoothed, has peaks of 9.0 at 5.9 eV, 5.8 at 7.1 eV and 5.7 at 9.4 eV.", "Sunlight (AM1.5G) offers 3.6 mA/cm² above the band gap of 2.74 eV, of which a film 500 nm thick on a mirror, with no reflection at its front, absorbs 0.3 by direct transitions. With only the radiative loss of a perfect absorber with that gap, a film's efficiency would be 0.6%. With so indirect a gap a real film also absorbs with a phonon's help, as silicon does, and could be far more efficient.", "The remaining notes are on the crystal's structure and ground state.", "The crystal lies 25 meV per atom above another structure of this formula, one from our own calculations in space group Pmc2_1."]}, "run_times": {"this_property": ["HSE06 single point with band energies (5 atoms, 128 k-points, bands at 2 k-points): 12 s on 16 vCPUs (AMD EPYC).", "r²SCAN single point with independent-particle optics, 2 runs (5 atoms, 200 k-points): 7 s (1 k-point for the optics, 19 empty bands) and 59 s (27 empty bands) on 4 vCPUs (AMD EPYC).", "Together these used 7.6 vCPU-minutes."]}}